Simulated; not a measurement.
{"formula": "CaAg4In", "space_group": "F-43m", "property": "plasma frequency and Fermi velocity", "method": {"name": "r²SCAN", "program": "The DFT code and BoltzTraP2 26.3.1", "known_error": "In our tests on 28 metals, its plasma frequencies missed the measured ones by 13% in the median and were mostly too high, most of all in the magnets Fe and FeSn, at 1.7 and 2.6 times the measured."}, "notes": ["BoltzTraP2 interpolated the bands from 364 irreducible k-points. The sums over the Fermi surface are at 300 K, without spin–orbit coupling. The plasma frequency is Drude's, unscreened. All electrons are taken to have one mean free path λ, which isn't calculated. Correlations that make electrons heavier are left out."], "values": {"plasma_frequency_eV": 5.4, "rms_fermi_velocity_1e5_m_per_s": 7.12, "resistivity_times_mean_free_path_1e-16_ohm_m2": 13.1}, "structure": {"cell": {"a": 7.884}, "sites": [["Ca", "4a", 0, 0, 0], ["Ag", "16e", 0.6248, 0.6248, 0.6248], ["In", "4c", 0.25, 0.25, 0.25]], "relaxed_in": "r²SCAN", "starting_structure": "a calculated one from the Alexandria database"}, "ground_state": {"method": "r²SCAN", "program": "dft", "energy_above_hull_meV_per_atom": 2, "magnetic_order": "none"}, "notes_on_the_results": {"notes": ["On their own k-mesh, these sums have 0.45 states per eV and atom at the Fermi level."]}, "run_times": {"this_property": ["r²SCAN single point with band energies, 3 runs (6 atoms, 7×7×7 k-mesh): from 12 s (bands at 35 k-points) to 25 s (bands at 165 k-points) on 4 vCPUs (AMD EPYC), summing to 53 s.", "r²SCAN single point with band energies, 4 runs (6 atoms, 7×7×7 k-mesh): from 9 s to 13 s (both of those: bands at 320 k-points) on 16 vCPUs (AMD EPYC), summing to 45 s.", "BoltzTraP2, band interpolation and Boltzmann transport, 4 runs (6 atoms, 4 bands): from 11 s (35 irreducible k-points) to 12 s (165 irreducible k-points) on 4 vCPUs (AMD EPYC), summing to 45 s.", "Together these used 19 vCPU-minutes."]}}